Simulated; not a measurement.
{"formula": "YNi2Al3", "space_group": "P6/mmm", "property": "Bader charges", "method": {"name": "r²SCAN, with Bader's analysis of the density", "program": "our DFT code", "known_error": "In our tests on over 100 crystals, our DFT code's and VASP's mean charges of an element differed by 0.01 e in the median, and by about 0.3 e at most, in perchlorates, where our DFT code's match a calculation with all the electrons."}, "notes": ["Sites are numbered by element in the order of the structure's list, and are given only where an element's atoms differ by 0.05 e or more.", "A Bader charge is not an oxidation state: in a salt it's usually smaller, and in an alloy it also counts how the atoms share the space.", "Our own script averages the atoms' charges, and gives any maximum of the density on a bond between two like atoms of a non-metal or metalloid to those atoms.", "Electrons between the atoms, as in an electride, count as an atom's unless the density has a maximum there."], "values": {"mean_charges_e": {"Y": 1.67, "Ni": -2.51, "Al": 1.11}, "charges_of_unlike_sites_e": {"Al1": 1.08, "Al2": 1.13}, "mean_basin_volumes_Å3": {"Y": 15.2, "Ni": 23.2, "Al": 10.8}}, "structure": {"cell": {"a": 8.979, "c": 4.042}, "sites": [["Y", "1a", 0, 0, 0], ["Y", "2d", "1/3", "2/3", 0.5], ["Ni", "6l", 0.1808, 0.3616, 0], ["Al", "3f", 0.5, 0, 0], ["Al", "6k", 0.297, 0, 0.5]], "relaxed_in": "r²SCAN", "starting_structure": "a calculated one from the Materials Project"}, "ground_state": {"method": "r²SCAN", "program": "our DFT code", "energy_above_hull_meV_per_atom": 0, "magnetic_order": "none"}, "run_times": {"this_property": ["Our DFT code, r²SCAN single point with Bader charges (18 atoms, 432 k-points): 36 s on 16 vCPUs (AMD EPYC)."]}}